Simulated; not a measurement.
{"material": "amorphous In₅₅Zn₂₆W₁₉ oxide", "nominal_atomic_percent": {"In": 20.72, "O": 62.34, "W": 7.16, "Zn": 9.79}, "how_its_cells_were_made": "The learned potential PET-MAD-S 1.6 cooled 6 melts of about 98 atoms (starting temperature 3000 to 3500 K) at 65 to 77 K/ps, with its pressure corrected to DFT's, to 45% of their starting temperature, and then to 300 K in a few ps. VASP, in r²SCAN+rVV10 without spin, then relaxed each glass's atoms and volume at 0 K. Springs kept the hot anions from pairing. So fast a quench leaves more disorder than a real glass has, and the composition may really crystallise or unmix.", "cell": "Number 5 of 6. One cell's values scatter about the glass's.", "atoms_in_the_cell": {"In": 20, "O": 60, "W": 7, "Zn": 9}, "structure": {"method": "A learned potential's quench, last relaxed in r²SCAN+rVV10 by our DFT code.", "cubic_cell_side_angstrom": 10.635, "positions_angstrom": {"In": [[0.35, 1.49, 0.9], [7.09, 1.0, 10.58], [4.03, 8.89, 4.33], [9.31, 1.52, 5.19], [9.43, 9.84, 9.54], [5.6, 4.15, 0.75], [9.06, 8.66, 6.07], [2.96, 1.76, 9.1], [9.34, 4.87, 5.87], [1.36, 3.36, 3.53], [0.95, 6.55, 4.2], [1.34, 9.47, 7.1], [2.34, 4.17, 0.61], [1.13, 10.35, 3.92], [3.39, 6.56, 9.42], [8.36, 3.41, 2.41], [5.97, 8.65, 8.6], [0.22, 6.67, 8.52], [5.0, 3.49, 4.41], [2.01, 4.2, 6.59]], "O": [[4.4, 2.11, 7.56], [2.06, 5.19, 2.62], [4.65, 2.07, 2.78], [2.14, 7.84, 1.27], [5.69, 10.25, 4.23], [5.31, 4.88, 6.08], [9.19, 6.22, 9.8], [1.37, 5.73, 10.15], [9.16, 0.8, 0.27], [1.58, 2.34, 7.37], [2.78, 7.23, 4.94], [4.97, 0.34, 0.54], [3.95, 2.77, 0.14], [10.37, 3.48, 1.7], [2.62, 10.52, 8.26], [7.34, 10.0, 9.29], [7.76, 5.28, 7.26], [6.06, 4.51, 9.41], [2.35, 0.59, 0.23], [3.15, 10.41, 2.72], [4.68, 7.86, 2.56], [0.36, 10.21, 1.91], [2.09, 7.56, 7.88], [2.14, 2.35, 1.91], [7.36, 7.92, 7.06], [5.1, 6.94, 7.76], [5.36, 10.23, 7.23], [5.47, 7.47, 5.14], [6.08, 2.15, 5.6], [0.71, 8.95, 10.24], [7.9, 0.33, 6.34], [3.03, 3.04, 5.03], [10.15, 6.87, 5.77], [10.11, 8.63, 7.94], [10.29, 0.92, 8.49], [7.56, 6.09, 4.85], [5.57, 4.74, 2.87], [0.21, 4.72, 7.67], [8.07, 1.14, 3.41], [8.32, 9.05, 4.13], [8.71, 3.51, 4.4], [4.24, 8.47, 9.96], [2.69, 10.21, 5.42], [9.3, 3.43, 9.53], [6.9, 9.85, 1.64], [0.7, 4.64, 5.0], [6.73, 7.47, 10.48], [10.52, 10.17, 5.68], [3.31, 5.02, 7.92], [0.64, 8.37, 3.37], [7.47, 7.33, 2.42], [9.48, 2.81, 6.81], [3.99, 5.56, 0.53], [1.18, 2.83, 9.87], [6.93, 2.6, 1.19], [10.21, 6.69, 1.72], [7.97, 5.12, 1.11], [6.88, 1.9, 8.53], [9.17, 8.57, 0.64], [0.36, 1.62, 3.99]], "W": [[6.53, 6.37, 6.29], [6.35, 1.07, 7.03], [3.7, 1.11, 1.61], [8.15, 6.98, 0.84], [10.46, 2.69, 8.37], [7.23, 10.2, 3.35], [0.44, 8.36, 1.41]], "Zn": [[2.59, 9.5, 9.94], [6.03, 6.54, 3.4], [3.52, 6.74, 6.6], [7.9, 4.79, 9.15], [10.27, 4.99, 0.4], [5.04, 3.98, 7.91], [3.38, 6.53, 2.15], [5.28, 8.76, 0.96], [3.11, 1.33, 6.22]]}}, "density": {"method": "The volume that VASP's r²SCAN+rVV10 gave after the learned potential's quench.", "known_error": "It was 4% from the measured density (root mean square) in 45 oxide glasses and dense films.", "g_per_cm3": 7.08}, "thermal_conductivity": {"method": "Calculated by the harmonic theory of Allen and Feldman, in r²SCAN+rVV10 without spin, by our plane-wave PAW DFT code. That relaxed the cell's atoms again at its volume, to 0.003 eV/Å, and found its force constants by perturbation theory, at 500 eV and Γ. They were interpolated to 4×4×4 wavevectors, with the long-ranged forces of the Born charges. A mode's diffusivity sums its couplings to the others by the heat flux, and we gave that sum's delta function a Gaussian's standard deviation of 1 meV, which is four spacings of the lower half of the modes. The modes have Bose–Einstein statistics, and the structure is frozen at every temperature. Anharmonicity, the long free paths of sound waves, any electrons' heat and a film's interfaces are left out.", "known_error": "It usually reads low, and it failed its check on films. For about 55 bulk oxide glasses at room temperature, it gave a median 0.8 of the measured value, and 0.65 to 1.1 for eight in ten. About a quarter of those were measured as diffusivities, which we multiplied by our own heat capacities. For 19 oxide and nitride films the median was 0.8 too, but that range was 0.5 to 1.6, and it predicted the changes between one laboratory's films no better than assuming none. In–Zn and In–Ga–Zn oxides read 0.45 to 0.75, and no oxide of Hf or Zr could be checked. Other temperatures are nearly unchecked, and the cold values can be much lower still, as Si₃N₄'s was at 100 K.", "at_300_k_w_per_m_k": 0.77, "along_x_y_and_z_at_300_k_w_per_m_k": [0.745, 0.799, 0.766], "by_temperature_w_per_m_k": {"100 K": 0.445, "150 K": 0.578, "200 K": 0.667, "250 K": 0.728, "300 K": 0.77, "400 K": 0.821, "500 K": 0.849, "600 K": 0.866}}, "dielectric_response": {"method": "Perturbation theory in r²SCAN+rVV10 by our DFT code, on a shifted 2×2×2 mesh, with the ions' part from the harmonic modes at Γ. One soft mode can dominate that part in a cell.", "known_error": "These weren't themselves checked against measurements. In 356 oxide cells both constants were a median 2% above those of a method in VASP, whose static constant erred by about 25% against measured oxides. That one was 1.6 to 1.8 times too high for five of nine films with much La or Zr, and only 0.4 to 0.6 of the four highest measured constants, those of Nb₂O₅, SrTa₂O₆, LaLuO₃ and a bismuth borate.", "electronic_dielectric_constant": 4.51, "static_dielectric_constant": 20.5, "mean_born_charges_e": {"In": 3.48, "O": -2.17, "W": 5.81, "Zn": 2.25}}, "run_times": ["r²SCAN+rVV10 relaxation, perturbation theory with a field and Allen–Feldman sums in our DFT code (96 atoms): 516 s on 16 vCPUs (AMD EPYC)."]}